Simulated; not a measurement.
{"formula": "Sc2O3", "space_group": "Ia-3", "property": "a dopant's or impurity's charge states, levels and formation energy", "of": {"defect": "H on O's site"}, "series": ["Guests on O's site in Sc2O3 (Ia-3)", "H on O's site in different crystals"], "results": {"r²SCAN": {"method": {"name": "r²SCAN supercell at one k-point, searched from several starting structures in PBEsol, corrected for its size, and set against HSE06's band edges, with the energies of the states that are stable or nearly so from a larger supercell of 160 atoms", "program": "VASP 6.6.1 for the supercells and the alignment of the band edges, and our DFT code for the host's permittivities, gap in HSE06 and competing phases, with our own scripts for the search, the relaxations and the size correction", "known_error": "As it's run here, 16 levels of single donors were 0.12 eV from measured ones on average, or 39% of their mean depth. It gave no value for 4 more, which may be the harder ones. The tests of the method as it's run here weren't blind: the calculation, and our rules for which values count, were refined after results on those cases had been seen, though nothing was fitted to them. With earlier builds and no larger supercell, a blind test missed our pass mark on 20 donors, whose depths were 0.15 eV from measured ones on average (75% of the mean depth). Formation energies were checked only for 8 interstitial 3d metals in Si, and were 0.43 eV (16%) from measured ones on average, and mostly too low.", "formation_energies": "They are VASP's, all lowered by 0.10 eV, which is our DFT code's difference from it on single points at a charge of +1, each with its own elements. That is because VASP's PAW files here are lighter."}, "values": {"host_band_gap_in_HSE06_eV": 5.69, "stable_charges": [1, 0, -1], "transition_levels": [{"charges": "+1/0", "above_valence_band_eV": 4.91, "below_conduction_band_eV": 0.78}, {"charges": "0/-1", "above_valence_band_eV": 5.21, "below_conduction_band_eV": 0.49}], "formation_energy_with_fermi_level_at_valence_band_top_eV": {"+1": -3.94, "0": 0.97, "-1": 6.18}, "formation_energy_with_fermi_level_in_mid_gap_eV": -1.09, "growth_for_these_energies": {"favours_the_defect": "most", "chemical_potentials_from_elements_at_0_K_eV": {"H": -1.15, "O": -6.43}, "in_equilibrium_with": ["solid Sc₂H₂O (structure from our own calculations)"]}, "unpaired_electrons": {"+1": 0, "0": 1, "-1": 0}}, "bader_charges": {"method": "Bader's partition of r²SCAN's density in our DFT code, on VASP's structures and spins, in units of e. They are usually much smaller than formal charges.", "by_the_cell's_charge": {"+1": {"guest": -0.71, "atom_that_it_replaces": -1.4, "nearest_neighbours": [{"element": "Sc", "count": 4, "mean_charge": 2.07, "in_the_perfect_crystal": 2.1}]}, "0": {"guest": -0.84, "atom_that_it_replaces": -1.4, "nearest_neighbours": [{"element": "Sc", "count": 4, "mean_charge": 2.0, "in_the_perfect_crystal": 2.1}]}, "−1": {"guest": -0.87, "atom_that_it_replaces": -1.4, "nearest_neighbours": [{"element": "Sc", "count": 4, "mean_charge": 1.9, "in_the_perfect_crystal": 2.1}]}}}, "second_code": {"method": "Our DFT code repeated the stable states in r²SCAN as single points on VASP's structures and spins, with its own PAW files and its own energies of the elements. It then searched each for a lower electronic state, with the spin free and the atoms held. The structures, the band edges, any change in a larger supercell and any hydrogen-like estimate are taken from the first calculation, so those aren't checked.", "levels_above_valence_band": {"(+1/0)": {"VASP_eV": 4.91, "dft_eV": 4.93, "difference_as_percent_of_the_gap": 0.4}, "(0/−1)": {"VASP_eV": 5.21, "dft_eV": 5.21, "difference_as_percent_of_the_gap": 0.1}}, "formation_energy_from_the_elements_in_mid_gap": {"VASP_eV": 4.28, "dft_eV": 4.18, "difference_as_percent": -2.3}, "search_by_charge": {"+1": "It found no state more than 0.05 eV lower.", "0": "It found no state more than 0.05 eV lower.", "−1": "It found no state more than 0.05 eV lower."}}, "g0w0": {"method": "Our DFT code ran G₀W₀ from r²SCAN, without spin–orbit coupling, on the host's own cell, with a k-mesh of 2×2×2, and on the defect's closed shells, with the supercell's 80 sites and one k-point. A closed shell's quasiparticle gives the level with the atoms held, and our own code corrects that for the cell's size, taking its charge as a point. VASP's energy of the relaxation that follows is added where an electron leaves, and subtracted where one arrives. A level that takes several electrons at once is the mean of its steps. These levels weren't converged in the cell's size or checked against measurements, and a d or f level can depend strongly on the functional from which G₀W₀ starts.", "host's_gap_eV": 6.34, "levels": {"(+1/0)": {"r²SCAN's_level_as_percent_of_HSE06's_gap": 86, "G₀W₀'s_level_above_its_valence_band_eV": 5.59, "as_percent_of_its_gap": 88, "steps": [{"from_charge": 1, "to_charge": 0, "G₀W₀'s_level_with_the_atoms_held_eV": 6.02, "r²SCAN's_relaxation_energy_eV": 0.45, "change_in_a_larger_supercell_eV": 0.01}]}, "(0/−1)": {"r²SCAN's_level_as_percent_of_HSE06's_gap": 91, "doubt": "Our DFT code warned of this quasiparticle, or it mixes several of r²SCAN's orbitals.", "G₀W₀'s_level_above_its_valence_band_eV": 5.69, "as_percent_of_its_gap": 90, "steps": [{"from_charge": -1, "to_charge": 0, "G₀W₀'s_level_with_the_atoms_held_eV": 5.08, "r²SCAN's_relaxation_energy_eV": 0.57, "change_in_a_larger_supercell_eV": 0.04}]}}}}, "HSE06": {"method": {"name": "HSE06 supercell at one k-point, with the atoms relaxed from where r²SCAN left them after a search in PBEsol, and corrected for its size, with r²SCAN's changes of energy in a larger supercell of 160 atoms", "program": "Our DFT code, after the semilocal runs in VASP 6.6.1, with our own scripts for the search, the relaxations and the size correction", "known_error": "As it's run here, 19 levels of single donors were 0.10 eV from measured ones on average, or 32% of their mean depth. It gave no value for 1 more, which may be the harder ones. The tests of the method as it's run here weren't blind: the calculation, and our rules for which values count, were refined after results on those cases had been seen, though nothing was fitted to them. With an earlier build of VASP, no larger supercell and the atoms held, a blind test missed our pass mark on 20 donors, whose depths were 0.13 eV from measured ones on average (59% of the mean depth)."}, "values": {"host_band_gap_eV": 5.71, "stable_charges": [1, 0, -1], "transition_levels": [{"charges": "+1/0", "above_valence_band_eV": 5.13, "below_conduction_band_eV": 0.59}, {"charges": "0/-1", "above_valence_band_eV": 5.43, "below_conduction_band_eV": 0.28}], "capture_of_a_carrier": {"charge_before": 0, "captures": "hole", "zero_phonon_line_eV": 5.13, "relaxation_energy_eV": 0.94, "mean_phonon_energy_meV": 69, "huang_rhys_factor": 13.6, "classical_barrier_to_nonradiative_capture_eV": 4.66, "emission_peak_if_radiative_eV": 4.19, "emission_width_at_300_K_eV": 0.64}}}, "DD-RSH-CAM": {"method": {"name": "DD-RSH-CAM supercell at one k-point, with the atoms relaxed from where r²SCAN left them after a search in PBEsol, and corrected for its size, with r²SCAN's changes of energy in a larger supercell of 160 atoms", "program": "Our DFT code, after the semilocal runs in VASP 6.6.1, with our own scripts for the search, the relaxations and the size correction", "known_error": "As it's run here, 20 levels of single donors were 0.15 eV from measured ones on average, or 50% of their mean depth, and mostly too deep. The tests of the method as it's run here weren't blind: the calculation, and our rules for which values count, were refined after results on those cases had been seen, though nothing was fitted to them. With an earlier build of VASP, no larger supercell and the atoms held, a blind test missed our pass mark on 17 donors, whose depths were 0.19 eV from measured ones on average (79% of the mean depth)."}, "values": {"host_band_gap_eV": 7.28, "stable_charges": [1, 0, -1], "transition_levels": [{"charges": "+1/0", "above_valence_band_eV": 6.09, "below_conduction_band_eV": 1.19}, {"charges": "0/-1", "above_valence_band_eV": 6.41, "below_conduction_band_eV": 0.87}], "capture_of_a_carrier": {"charge_before": 0, "captures": "hole", "zero_phonon_line_eV": 6.09, "relaxation_energy_eV": 1.12, "mean_phonon_energy_meV": 71, "huang_rhys_factor": 15.7, "classical_barrier_to_nonradiative_capture_eV": 5.55, "emission_peak_if_radiative_eV": 4.98, "emission_width_at_300_K_eV": 0.71}}}}, "formation_energy_from_the_elements_in_mid_gap": {"about": "The guest comes from its element at 0 K, and any atom that it replaces returns to its own, so no compound limits their chemical potentials. The Fermi level is in the middle of HSE06's gap, and each method has its own lowest charge there. The elements have r²SCAN's structures and magnetic orders in each method, but for weak moments and moves worth under 0.05 eV, and any change that r²SCAN found in a larger supercell is added in each. Unless it's noted otherwise, the r²SCAN and rev-vdW-DF2 values are VASP's, shifted by our DFT code's difference from it on single points in r²SCAN. The HSE06 value comes from the same code and supercells as its levels, with no dispersion forces. The rev-vdW-DF2 value comes from single points in VASP on r²SCAN's structures and spins, at each charge within 0.5 eV of the lowest in r²SCAN. HSE06's and rev-vdW-DF2's formation energies haven't been checked against measurements.", "r²SCAN": {"program": "VASP, shifted towards our DFT code", "charge": 1, "energy_eV": 4.18}, "HSE06": {"program": "our DFT code", "charge": 1, "energy_eV": 3.88, "by_charge_with_fermi_level_at_valence_band_top_eV": {"+1": 1.02, "0": 6.14, "−1": 11.58}}, "rev-vdW-DF2": {"program": "VASP, shifted towards our DFT code", "charge": 1, "energy_eV": 4.24}, "agreement": {"on_the_sign": "they agree", "spread_eV": 0.36, "spread_as_percent_of_the_mean_size": 9}}, "explaining_quantities": {"about": "These are for the first supercell, and the charges that came out stable, except those whose energy is only an estimate. Each functional relaxes from the last one's structure, and stops once it's predicted to gain under 8 meV more (16 in r²SCAN, after its first step), so distances may be a few hundredths of an Å off its own minimum, or still the last one's. One k-point can split bonds that should be equal, by as much as 6% for a soft centre in a narrow gap, and so a splitting of that size doesn't show a real distortion. A guest's move off its site may be false too. Orbitals are Kohn–Sham ones at the supercell's one k-point, which misses the band edges, and count from that functional's own valence-band top with no correction for the cell's charge, so they aren't transition levels. The nearest atoms needn't all be bonded.", "host_band_edges_on_r²SCAN's_structure_with_the_mean_potentials_aligned": {"r²SCAN": {"valence_band_top_eV": 0.0, "conduction_band_bottom_eV": 4.45}, "HSE06": {"valence_band_top_eV": -0.68, "conduction_band_bottom_eV": 5.02}}, "host_static_permittivity_in_r²SCAN_principal_values": [15.6, 15.6, 15.6], "r²SCAN": {"moments_and_shares": "within VASP's atomic spheres", "nearest_atoms_of_the_replaced_atom_Å": {"Sc": [2.08, 2.12, 2.12, 2.16]}, "by_charge": {"+1": {"nearest_atoms_Å": {"Sc": [2.17, 2.19, 2.21, 2.25], "O": [2.65, 2.67, 2.67, 2.68]}, "guest_off_its_site_Å": 0.03, "largest_move_of_a_host_atom_Å": 0.1, "the_cell's_moment_μB": 0, "highest_filled_orbital": {"eV": -0.08, "percent_on_the_guest": 1}, "lowest_empty_orbital": {"eV": 4.44, "percent_on_the_guest": 0}}, "0": {"nearest_atoms_Å": {"Sc": [2.08, 2.13, 2.18, 2.19]}, "guest_off_its_site_Å": 0.03, "largest_move_of_a_host_atom_Å": 0.09, "the_cell's_moment_μB": 1, "moment_on_the_guest_μB": -0.01, "highest_filled_orbital": {"eV": 3.99, "percent_on_the_guest": 1}, "lowest_empty_orbital": {"eV": 4.55, "percent_on_the_guest": 0}}, "-1": {"nearest_atoms_Å": {"Sc": [2.0, 2.04, 2.12, 2.42]}, "guest_off_its_site_Å": 0.29, "largest_move_of_a_host_atom_Å": 0.14, "the_cell's_moment_μB": 0, "highest_filled_orbital": {"eV": 4.11, "percent_on_the_guest": 1}, "lowest_empty_orbital": {"eV": 4.62, "percent_on_the_guest": 0}}}}, "HSE06": {"moments_and_shares": "Hirshfeld's and Voronoi's, in our DFT code", "nearest_atoms_of_the_replaced_atom_Å": {"Sc": [2.08, 2.12, 2.12, 2.15]}, "by_charge": {"+1": {"nearest_atoms_Å": {"Sc": [2.17, 2.23, 2.24, 2.27], "O": [2.65, 2.66, 2.67, 2.71]}, "guest_off_its_site_Å": 0.03, "largest_move_of_a_host_atom_Å": 0.12, "the_cell's_moment_μB": 0, "highest_filled_orbital": {"eV": -0.05, "percent_on_the_guest": 10}, "lowest_empty_orbital": {"eV": 5.73, "percent_on_the_guest": 10}}, "0": {"nearest_atoms_Å": {"Sc": [2.07, 2.12, 2.19, 2.3]}, "guest_off_its_site_Å": 0.14, "largest_move_of_a_host_atom_Å": 0.11, "the_cell's_moment_μB": 1, "moment_on_the_guest_μB": 0.04, "highest_filled_orbital": {"eV": 4.5, "percent_on_the_guest": 15}, "lowest_empty_orbital": {"eV": 5.78, "percent_on_the_guest": 9}}, "-1": {"nearest_atoms_Å": {"Sc": [2.01, 2.03, 2.12], "O": [2.52]}, "guest_off_its_site_Å": 0.41, "largest_move_of_a_host_atom_Å": 0.18, "the_cell's_moment_μB": 0, "highest_filled_orbital": {"eV": 4.62, "percent_on_the_guest": 10}, "lowest_empty_orbital": {"eV": 5.86, "percent_on_the_guest": 4}}}}, "DD-RSH-CAM": {"moments_and_shares": "Hirshfeld's and Voronoi's, in our DFT code", "nearest_atoms_of_the_replaced_atom_Å": {"Sc": [2.08, 2.12, 2.12, 2.15]}, "by_charge": {"+1": {"nearest_atoms_Å": {"Sc": [2.18, 2.23, 2.26, 2.28], "O": [2.65, 2.66, 2.68, 2.72]}, "guest_off_its_site_Å": 0.05, "largest_move_of_a_host_atom_Å": 0.13, "the_cell's_moment_μB": 0, "highest_filled_orbital": {"eV": 0.01, "percent_on_the_guest": 21}, "lowest_empty_orbital": {"eV": 7.14, "percent_on_the_guest": 14}}, "0": {"nearest_atoms_Å": {"Sc": [2.06, 2.12, 2.19, 2.35]}, "guest_off_its_site_Å": 0.19, "largest_move_of_a_host_atom_Å": 0.12, "the_cell's_moment_μB": 1, "moment_on_the_guest_μB": 0.04, "highest_filled_orbital": {"eV": 4.98, "percent_on_the_guest": 16}, "lowest_empty_orbital": {"eV": 7.19, "percent_on_the_guest": 12}}, "-1": {"nearest_atoms_Å": {"Sc": [2.0, 2.01, 2.13], "O": [2.53]}, "guest_off_its_site_Å": 0.5, "largest_move_of_a_host_atom_Å": 0.19, "the_cell's_moment_μB": 0, "highest_filled_orbital": {"eV": 5.19, "percent_on_the_guest": 10}, "lowest_empty_orbital": {"eV": 7.34, "percent_on_the_guest": 5}}}}}, "structure": {"host": {"relaxed_in": "r²SCAN", "relaxed_by": "our DFT code", "cell": {"a": 9.834}, "sites": [["Sc", "8a", 0, 0, 0], ["Sc", "24d", 0.2859, 0, 0.25], ["O", "48e", 0.0955, 0.1415, 0.6312]], "starting_structure": "a measured one from the Crystallography Open Database"}, "defect_in_r²SCAN": {"supercell_vectors_Å": [[0.0, 0.0, -9.834], [0.0, 9.834, 0.0], [9.834, 0.0, 0.0]], "the_16_nearest_atoms_from_the_guest_by_charge_Å": {"+1": [["Sc", -0.97, 1.12, 1.59], ["Sc", -0.97, -1.46, -1.32], ["Sc", 1.6, 0.75, -1.32], ["Sc", 1.22, -1.43, 1.23], ["O", 0.36, -0.44, -2.59], ["O", 2.63, -0.42, 0.11], ["O", 0.46, -0.09, 2.63], ["O", 0.46, -2.63, -0.31], ["O", -1.83, 2.1, 0.02], ["O", 0.47, 2.24, -2.2], ["O", -2.22, -0.44, 2.25], ["O", -2.32, -0.11, -2.2], ["O", -2.22, -2.32, 0.12], ["O", 2.6, 2.26, -0.33], ["O", 0.35, 2.6, 2.26], ["Sc", -0.94, 1.08, -3.36]], "0": [["Sc", -0.94, 1.08, 1.52], ["Sc", -0.99, -1.4, -1.27], ["Sc", 1.19, -1.38, 1.21], ["Sc", 1.58, 0.78, -1.3], ["O", 0.35, -0.42, -2.58], ["O", 0.44, -2.62, -0.32], ["O", 2.66, -0.43, 0.11], ["O", 0.45, -0.08, 2.66], ["O", -1.86, 2.13, 0.0], ["O", 0.46, 2.26, -2.21], ["O", -2.34, -0.1, -2.22], ["O", -2.25, -0.46, 2.29], ["O", -2.25, -2.36, 0.14], ["O", 2.62, 2.27, -0.34], ["O", 0.35, 2.63, 2.29], ["Sc", -0.94, 1.08, -3.37]], "-1": [["Sc", -0.64, 1.29, 1.39], ["Sc", -0.78, -1.27, -1.4], ["Sc", 1.38, -1.17, 1.09], ["Sc", 1.75, 0.99, -1.35], ["O", 0.66, -2.45, -0.44], ["O", 0.65, 0.1, 2.6], ["O", 0.56, -0.25, -2.66], ["O", -1.7, 2.28, -0.1], ["O", 2.89, -0.29, 0.0], ["O", -2.03, -0.3, 2.17], ["O", -2.05, -2.2, 0.03], ["O", -2.13, 0.06, -2.32], ["O", 0.69, 2.43, -2.34], ["O", 0.2, -2.61, 2.27], ["O", 0.56, 2.86, 2.26], ["Sc", -0.73, 1.24, -3.47]]}}}, "notes": {"on all the methods": ["Charges from +1 to −1 were calculated, in a supercell of 80 atoms whose images lie 9.8 Å apart. There, at one mean-value k-point, away from Γ, VASP relaxed 35 defect structures with PBEsol, and then, with r²SCAN, the best at each charge that the defect held. A relaxation stops, often at its first step in the second functional, once it is predicted to gain under 4 meV more in the first or 8 meV in the second (16 after its first step), and that gain is counted. One that runs out of steps may have up to 50 meV left. The size correction (after Kumagai and Oba) uses a static permittivity of 15.6. Of the structures in PBEsol, 20 began from random distortions, at charges of +1, 0 and −1. Where PBEsol left other forms near the best there, the lowest few were relaxed in r²SCAN too. That stage found no clearly lower state that is counted. Since the first supercell's size can decide between close structures, two more of them, at a charge of −1, were relaxed in r²SCAN in a larger one too. No clearly lower state came of that.", "Only the nearest neighbours are listed, so longer bonds may be left out.", "Every value leaves out spin–orbit coupling, which in r²SCAN hardly changes the host's gap.", "The host was relaxed with its symmetry kept. On a coarser k-mesh that both codes took, VASP's gap with the supercell's PAW files differs from our DFT code's in HSE06 by −0.010 eV (−0.2%), and in DD-RSH-CAM by +0.015 eV (+0.2%).", "DD-RSH-CAM's share of exact exchange comes from the electronic permittivity in r²SCAN, and wasn't made self-consistent. Fitted to the screening in the random-phase approximation on r²SCAN's bands, its inverse range is 1.45 Å⁻¹.", "The search can still miss a lower structure. In 91 settled defects of a random sample, twelve further random starting structures at each charge that they held lowered the least energy at some Fermi level by over 0.1 eV in 11, in r²SCAN's first supercell. The median of those falls was 0.4 eV (17% of the gap), and the largest 1.9 eV. Counting unstable charges too, 27 of 424 states fell by over 0.1 eV. This record's values include no such further random structures.", "To scale any error here, 0.1 eV is 1.8% of this crystal's gap in HSE06. The tests and other runs of ours that the methods' notes cite mostly used earlier builds of the programs."], "on r²SCAN": ["Aligned by the mean electrostatic potential, HSE06's valence-band top lies 0.68 eV below r²SCAN's, and its conduction-band bottom 0.57 eV above r²SCAN's, whose gap is 4.45 eV with the supercell's settings. Unless it is said below, a deep level stays put while those edges move, so its depth changes by that edge's shift.", "With r²SCAN, VASP also relaxed the states that are stable or nearly so in a larger supercell, of 160 atoms whose images lie 13.9 Å apart, and corrected them likewise. That changed their energies by −0.01 eV at +1, +0.01 eV at 0, 0.00 eV at 0 with the electron trapped and +0.04 eV at −1. The results include those changes, while the structures and the relaxation that follows a capture are the first cell's. Any other charge takes the change of the nearest one that was repeated without a trapped carrier. Counting from the valence-band top, the first cell alone gave (+1/0) at 4.90 eV; (0/−1) at 5.17 eV.", "At a charge of +1, it has 4 Sc at 2.17 to 2.25 Å, where O had 4 Sc at 2.08 to 2.16 Å. At a charge of 0, with one unpaired electron and 62% of the atoms' spin on three Sc, it has 4 Sc at 2.08 to 2.19 Å, where O had 4 Sc at 2.08 to 2.16 Å. At a charge of −1, it has 4 Sc at 2.00 to 2.42 Å, where O had 4 Sc at 2.08 to 2.16 Å, and lies 0.3 Å off the site.", "Of that relaxation, 0.33 eV is the correction for the cell's size, mostly for the ions' polarisation beyond it. The motion and its forces are only those within the cell. By the forces that set off that motion, the phonons' mean energy is 66 meV, and so the Huang–Rhys factor is 11. That makes the band 0.52 eV wide at half its height in the cold, and 0.56 eV at 300 K. The two states' parabolas cross 5.8 eV up, which is the classical barrier to capture without light. Any error in HSE06's gap passes into these energies. Stiff modes rule the phonons' mean energy, so the Huang–Rhys factor is a lower bound. The hole is taken from its band's edge, though by this method it first traps itself in this crystal, by 0.43 eV, which would lower the zero-phonon line by as much. In our tests of an earlier version of this method in GaN, emission peaks were 0.15 to 0.9 eV too low, or 4 to 26% of its gap.", "H₂ and O₂ are taken as no richer than at 1000 K and 1 bar, and all else is at 0 K. With the Fermi level less than 3.94 eV above the valence-band top its energy is below zero, so it would form until it had pushed the Fermi level back.", "The level (0/−1) lies inside r²SCAN's own conduction band, and would leave the gap if it moved with that edge to HSE06's. HSE06 often makes so wide a gap too narrow, by a few tenths of an eV or, in the widest, by over 2 eV, so levels may lie further from one edge or both than is given, and one just inside the true gap may be missed. The edges' error also passes into the formation energies of charged states, and of those with a shallow or localised carrier.", "The chemical potentials rest on energies at 0 K in r²SCAN, by our DFT code, of the elements, the host and any competing phases, each relaxed within its symmetry and searched for lower magnetic states in small cells. Those phases were picked from lists of known and predicted crystals by earlier calculations and learned potentials' estimates, so one may have been missed. Unmeasured cells that seem to be only the host with a little of the guest weren't counted.", "The formation energy depends only on the difference between the two chemical potentials, and other pairs may give the same.", "The potentials depend on a compound of which our lists have no measured structure. If it isn't really so stable, the defect would usually cost less.", "Between the charges 0 and −1 this H's Bader charge changes by only 0.03 e, so the carriers that make that difference probably lie mostly on the host's atoms."], "on HSE06": ["Our DFT code then relaxed the perfect cell and four of the defect's structures in HSE06, on the same lattice. The perfect cell's atoms moved by up to 0.01 Å, which gained 0.01 eV, and the defect's structures were given the same moves beforehand. The valence-band top and the gap of 5.71 eV are HSE06's by our DFT code for the crystal's own cell, whose atoms were relaxed likewise, but on a k-mesh and with its symmetry kept. That widened the gap by 0.02 eV.", "At each structure's end our DFT code searched for a lower electronic state, with the net spin free. The atoms were held in that search, so it can miss a state that is lower only once they have moved. For the states that count it found none more than 0.03 eV lower.", "With r²SCAN, VASP also relaxed the states that are stable or nearly so in a larger supercell, of 160 atoms whose images lie 13.9 Å apart, and corrected them likewise. That changed their energies by −0.01 eV at +1, +0.01 eV at 0 and +0.04 eV at −1. HSE06 wasn't run in that cell, and its energies at those charges are given the same changes. Any other charge takes the change of the nearest one that was repeated without a trapped carrier. Where its own electron is spread and not trapped, that state takes the change of the one without it.", "As the Fermi level rises through the gap, the defect's charge goes from +1 to 0, then −1. (+1/0) lies 5.13 eV above the valence-band top and 0.59 eV below the conduction-band bottom. (0/−1) lies 5.43 eV above the valence-band top and 0.28 eV below the conduction-band bottom.", "At a charge of +1, it has 4 Sc at 2.17 to 2.27 Å and 1 O at 2.65 Å, where O had 4 Sc at 2.08 to 2.15 Å and 1 O at 2.72 Å. At a charge of 0, with one unpaired electron and 47% of the atoms' spin on two Sc, it has 4 Sc at 2.07 to 2.30 Å, where O had 4 Sc at 2.08 to 2.15 Å. At a charge of −1, it has 3 Sc at 2.01 to 2.12 Å, where O had 4 Sc at 2.08 to 2.15 Å (of which 1 Sc is now 2.53 Å away), and lies 0.4 Å off the site.", "The defect's own relaxation in HSE06 gained 0.02 eV at +1, 0.07 eV at 0 and 0.06 eV at −1.", "At a charge of 0 the defect can capture a hole from the valence-band top, which frees 5.13 eV. The atoms then move, by 1.5 amu^½ Å in mass-weighted distance, and give 0.94 eV to phonons, so the emission peaks at 4.19 eV. Of that relaxation, 0.35 eV is the correction for the cell's size, mostly for the ions' polarisation beyond it. The motion and its forces are only those within the cell. By the forces that set off that motion, the phonons' mean energy is 69 meV, and so the Huang–Rhys factor is 14. That makes the band 0.60 eV wide at half its height in the cold, and 0.64 eV at 300 K. The two states' parabolas cross 4.7 eV up, which is the classical barrier to capture without light. Any error in HSE06's gap passes into these energies. Stiff modes rule the phonons' mean energy, so the Huang–Rhys factor is a lower bound. This hybrid's light, as it's calculated here, wasn't checked against measurement.", "HSE06 often makes so wide a gap too narrow, by a few tenths of an eV or, in the widest, by over 2 eV, so levels may lie further from one edge or both than is given, and one just inside the true gap may be missed."], "on DD-RSH-CAM": ["Our DFT code then relaxed the perfect cell and four of the defect's structures in DD-RSH-CAM, on the same lattice. The perfect cell's atoms moved by up to 0.01 Å, which gained 0.05 eV, and the defect's structures were given the same moves beforehand. The valence-band top and the gap of 7.28 eV are DD-RSH-CAM's by our DFT code for the crystal's own cell, whose atoms were relaxed likewise, but on a k-mesh and with its symmetry kept. That widened the gap by 0.05 eV. DD-RSH-CAM's share of exact exchange falls from 100% at short range to 24% at long range, which is the inverse of the crystal's electronic permittivity, and is half way between at 0.3 Å.", "At each structure's end our DFT code searched for a lower electronic state, with the net spin free. The atoms were held in that search, so it can miss a state that is lower only once they have moved. For the states that count it found none more than 0.03 eV lower.", "With r²SCAN, VASP also relaxed the states that are stable or nearly so in a larger supercell, of 160 atoms whose images lie 13.9 Å apart, and corrected them likewise. That changed their energies by −0.01 eV at +1, +0.01 eV at 0 and +0.04 eV at −1. DD-RSH-CAM wasn't run in that cell, and its energies at those charges are given the same changes. Any other charge takes the change of the nearest one that was repeated without a trapped carrier. Where its own electron is spread and not trapped, that state takes the change of the one without it.", "As the Fermi level rises through the gap, the defect's charge goes from +1 to 0, then −1. (+1/0) lies 6.09 eV above the valence-band top and 1.19 eV below the conduction-band bottom. (0/−1) lies 6.41 eV above the valence-band top and 0.87 eV below the conduction-band bottom.", "That puts (+1/0) 0.78 eV and (0/−1) 0.49 eV below HSE06's conduction-band bottom.", "At a charge of +1, it has 4 Sc at 2.18 to 2.28 Å and 1 O at 2.65 Å, where O had 4 Sc at 2.08 to 2.15 Å and 1 O at 2.71 Å. At a charge of 0, with one unpaired electron and 47% of the atoms' spin on two Sc, it has 4 Sc at 2.06 to 2.35 Å, where O had 4 Sc at 2.08 to 2.15 Å. At a charge of −1, it has 3 Sc at 2.00 to 2.13 Å, where O had 4 Sc at 2.08 to 2.15 Å (of which 1 Sc is now 2.64 Å away), and lies 0.5 Å off the site.", "The defect's own relaxation in DD-RSH-CAM gained 0.05 eV at +1, 0.12 eV at 0 and 0.11 eV at −1.", "At a charge of 0 the defect can capture a hole from the valence-band top, which frees 6.09 eV. The atoms then move, by 1.6 amu^½ Å in mass-weighted distance, and give 1.12 eV to phonons, so the emission peaks at 4.98 eV. Of that relaxation, 0.36 eV is the correction for the cell's size, mostly for the ions' polarisation beyond it. The motion and its forces are only those within the cell. By the forces that set off that motion, the phonons' mean energy is 71 meV, and so the Huang–Rhys factor is 16. That makes the band 0.66 eV wide at half its height in the cold, and 0.71 eV at 300 K. The two states' parabolas cross 5.5 eV up, which is the classical barrier to capture without light. Any error in DD-RSH-CAM's gap passes into these energies. Stiff modes rule the phonons' mean energy, so the Huang–Rhys factor is a lower bound. This hybrid's light, as it's calculated here, wasn't checked against measurement.", "In our tests on oxides of Zn, Cd or main-group metals, DD-RSH-CAM's gap was usually wider than the measured one, in nine of them by 0.7 eV on average. So this gap may be too wide, and levels may lie nearer one edge or both than is given."]}, "run_times": ["HSE06 single point, with a search for lower states, in our DFT code, 2 runs (80 atoms): 192 to 1,130 s each on 8 vCPUs (Intel Xeon).", "HSE06 relaxation, with a search for lower states, in our DFT code, 5 runs (80 atoms): 719 to 2,190 s each on 8 vCPUs (Intel Xeon).", "HSE06 band edges of the host in our DFT code (40 atoms): 44 s on 16 vCPUs (AMD EPYC).", "HSE06 relaxation of the host's own cell in our DFT code (40 atoms): 368 s on 8 vCPUs (Intel Xeon).", "HSE06 band edges of the host in our DFT code (40 atoms): 79 s on 8 vCPUs (AMD EPYC).", "DD-RSH-CAM single point, with a search for lower states, in our DFT code, 2 runs (80 atoms): 315 to 582 s each on 8 vCPUs (AMD EPYC).", "DD-RSH-CAM relaxation, with a search for lower states, in our DFT code, 5 runs (80 atoms): 538 to 3,613 s each on 8 vCPUs (AMD EPYC, Intel Xeon).", "DD-RSH-CAM band edges of the host in our DFT code, 2 runs (40 atoms): 67 to 193 s each on 16 vCPUs (AMD EPYC, Intel Xeon).", "DD-RSH-CAM relaxation of the host's own cell in our DFT code (40 atoms): 847 s on 8 vCPUs (Intel Xeon).", "HSE06 single point of a reference in our DFT code, 2 runs (2 atoms): 5 to 10 s each on 8 vCPUs (AMD EPYC).", "r²SCAN single point, with a search for lower states, in our DFT code, 4 runs (80 atoms): 94 to 172 s each on 8 vCPUs (AMD EPYC, Intel Xeon).", "r²SCAN single point of a reference in our DFT code, 2 runs (2 atoms): 4 to 9 s each on 8 vCPUs (AMD EPYC).", "G₀W₀ of the host in our DFT code (40 atoms): 17 s on 16 vCPUs (AMD EPYC).", "G₀W₀ of a doped supercell in our DFT code, 2 runs (80 atoms): 186 to 199 s each on 16 vCPUs (Intel Xeon)."]}